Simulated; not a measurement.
{"formula": "Ba2Cu(OH)6", "space_group": "P2_1/c", "property": "refractive index and optical absorption", "method": {"name": "r²SCAN by independent particles, moved to HSE06's gap, without excitons, local fields, phonons or spin–orbit coupling", "program": "dft", "known_error": "We have no test on magnets, and in our tests on 54 other crystals with direct gaps over 1.2 eV, it missed the refractive index measured below the gap by 3% on average."}, "notes": ["The onsets share the error of HSE06's gap. In our tests on nine magnetic oxides of copper, HSE06's gap was always wider than the measured one, by 1.4 eV on average.", "Coordinates of k are in the reciprocal axes of the conventional cell.", "The remaining notes are on the crystal's structure and ground state.", "r²SCAN can choose the wrong magnetic order, or give one to a crystal that really has none."], "caution": "Some of these results are doubtful; see the notes after them.", "values": {"refractive_index_at_long_wavelengths": 1.69, "electronic_permittivity": 2.85, "refractive_index_at_589_nm": 1.7, "refractive_index_at_589_nm_by_polarisation": {"at 13° from a": 1.69, "along b": 1.7, "at 21° from c": 1.72}, "birefringence_at_long_wavelengths": 0.028, "birefringence_at_589_nm": 0.032, "abbe_number": 57, "onset_of_direct_absorption_at_1_per_μm_eV": 4.38, "onset_above_band_gap_eV": 0.07, "onset_of_direct_absorption_at_10_per_μm_eV": 6.2, "direct_absorption_at_589_nm_per_μm": 0, "efficiency_of_an_ideal_solar_cell_0.5_μm_thick_by_direct_absorption_percent": 0.0}, "structure": {"cell": {"a": 6.011, "b": 6.504, "c": 10.038, "beta": 124.08}, "sites": [["Ba", "4e", 0.2858, 0.0693, 0.7485], ["Cu", "2a", 0, 0, 0], ["O", "4e", 0.1389, 0.0266, 0.2279], ["O", "4e", 0.1905, 0.7383, 0.0388], ["O", "4e", 0.451, 0.2492, 0.0602], ["H", "4e", 0.2703, 0.5811, 0.7921], ["H", "4e", 0.2789, 0.7372, 0.9814], ["H", "4e", 0.3455, 0.1488, 0.4782]], "relaxed_in": "r²SCAN", "starting_structure": "a measured one from the Crystallography Open Database"}, "ground_state": {"method": "r²SCAN", "program": "dft", "energy_above_hull_meV_per_atom": 0, "magnetic_order": "antiferromagnetic", "kind_of_order_is_decided_in_this_method": false}, "notes_on_the_results": {"notes": ["Every transition is moved up by 2.38 eV, which makes the least direct gap 4.38 eV, as in HSE06. The band gap in HSE06 is 4.31 eV, and without phonons nothing is absorbed between the two.", "The transition across r²SCAN's least direct gap, at a point near k = (0.23, 0.27, −0.12), is forbidden or nearly so: its Kane energy 2|p|²/m is under 0.01 eV. No transition at that point up to 3.0 eV higher has a mean Kane energy of 1 eV.", "The polarisations' onsets lie close together: their spread, from where one reaches 1 per μm to where all do, is 0.02 eV.", "Up to 11 eV, the mean ε₂, smoothed, has a peak of 1.6 at 7.0 eV.", "The shift exceeds the gap that it corrects, so the strength of the absorption near the edge is uncertain. Where that absorption is strong, the index is uncertain too, even at long wavelengths. In a magnet one shift for all transitions is crude, and those within an ion's own shell, which colour many such crystals, are missing.", "The remaining notes are on the crystal's structure and ground state.", "The magnetic order is undecided, since the lowest states are too close to rank with confidence.", "The gap depends on the order: in r²SCAN and on the same k-points, another state, with a net moment of 1.0 μB per formula unit, has a gap that is 0.12 eV narrower.", "Without a U, the gap in r²SCAN of a compound with moments on an open d shell can be several times too narrow."]}, "run_times": {"this_property": ["HSE06 single point with band energies (30 atoms, 24 k-points, bands at 6 k-points, spin-polarised): 69 s on 16 vCPUs (AMD EPYC).", "r²SCAN single point with independent-particle optics, 2 runs (30 atoms, 120 k-points, spin-polarised): 71 s (1 k-point for the optics, 60 empty bands) and 27 min (97 empty bands) on 16 vCPUs (AMD EPYC).", "Together these used 7.9 vCPU-hours."]}}